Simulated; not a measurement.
{"defect": "In in place of Hf", "place": "2.1 Å into the amorphous HfO₂ from interface 1, amorphous In₃GaZn₂O₈ under amorphous HfO₂", "stack": "amorphous HfO₂ on amorphous In₃GaZn₂O₈", "series": ["In on the Hf site of amorphous HfO₂ in a stack of amorphous HfO₂ on amorphous In₃GaZn₂O₈, by its depth at interface 1, amorphous In₃GaZn₂O₈ under amorphous HfO₂"], "model": "The clean cell has 260 atoms and is 11.0 × 11.0 Å in the plane. It repeats 14 Å of amorphous In₃GaZn₂O₈ and 12 Å of amorphous HfO₂, with no vacuum. The periodic stack has 14 Å of amorphous In₃GaZn₂O₈ and 12 Å of amorphous HfO₂, with two abrupt interfaces and no hydrogen. Both glasses were melted and quenched together, with walls to keep their cations from mixing, on the learned potential NEP89, and then annealed on the learned potential PET-MAD, while a restraint kept the layers from polarising along the normal. This one was chosen from 8 that r²SCAN relaxed, by their energies, gaps, built-in fields and odd coordinations. It was quenched as InGaZnO₄, and In then replaced half of the Ga, evenly in depth and on the sites with more neighbours. r²SCAN aged it by keeping whichever of 812 local disturbances lowered it, and relaxed its atoms and its period at a fixed area. The glass rearranged on that replacement, with atoms moving by up to 2.3 Å, so a site may have other neighbours than in the InGaZnO₄ stack. The disorder of so small a cell leaves a built-in field of about 0.4 V/nm in the amorphous In₃GaZn₂O₈, in r²SCAN. It is one model of many possible local structures.", "method": "Plane-wave PAW DFT in our DFT code, with waves that fade out about a cutoff of 510 eV and end at 561, the one k-point (¼, ¼, ¼) and 0.01 eV of Gaussian smearing. The meta-GGA r²SCAN and the screened hybrid HSE06 each relaxed all the atoms, at a fixed lattice. The learned potential PET-MAD, which knows no charge, relaxed 44 starts near this site and proposed 11 forms. Rough neutral single points, and then the relaxed states' orbitals, suggested which charges could be stable with the Fermi level between about -0.4 and 3.9 eV on HSE06's scale below. No charge past ±4 was tried, nor past ±2 in a cell that differs from the clean one only by an O atom or an added H. r²SCAN relaxed the likeliest forms, and some that were built by rule, with the charge +1, 0 or −1. In each charge that it held, it also relaxed any new form among the lowest two that another learned potential found from those forms and 32 or more distortions. That search had two rounds, whose starts and forms are counted together, repeats included. The second had more and other distortions, and handed up to twice as many forms to r²SCAN. HSE06 relaxed the lowest of them and further starts, with the charge +1, 0 or −1. Each charge's lowest state was then solved again, in every functional, with a free spin and a search for lower electronic states. A charge counts only if it stays at the defect. Its periodic images are removed by this study's own solution of Komsa and Pasquarello's model, with a Gaussian charge and a fitted dipole between layers of calculated permittivity, lined up at the far atoms. As a check, HSE06 relaxed each state again in a cell of twice the area, without that search. A layer's band edges are calculated apart, in the same functional on a k-mesh, and lined up by the potential at its inner atoms. They are the bulk material's, and lack a thin layer's confinement, though a monolayer's are those of the lone sheet. A crystal's have r²SCAN's shift from spin–orbit coupling, which nothing else has, and a glass's lie in the tails of its bands. No energy has vibrations or temperature.", "known_errors": "Against 10 measured levels of dangling bonds at Si and SiC under SiO₂, HSE06 was 0.58 eV off on average (28% of the gap). That failed our check, as it did no better between like cases than predicting no change. On Si its +1/0 levels were on average 0.31 eV too low (28%), and its 0/−1 levels 0.13 eV too high (12%). On SiC those of a C adatom over a second-layer C, which may not be the measured centre, were 2.01 eV too high (62%). Against 46 measured levels of main-group defects in bulk crystals, placed in the middle of such stacks' channels, HSE06 gave a value for 43, and was 0.13 eV off on average (7% of the gap). That missed our marks, but beat predicting no change between like cases. Against 24 measured levels of transition metals placed likewise, HSE06 was 0.18 eV off on average (13% of the gap). That passed our check. Against 9 measured levels in insulators, which are less surely assigned, HSE06 gave a value for 7, and was 0.54 eV off on average (8% of the insulator's calculated gap), mostly too low. That missed our marks, but beat predicting no change between like cases. Against 36 measured valence offsets at insulators, HSE06 was 0.73 eV off on average (36% of their size), mostly too low. That missed our marks, but beat predicting no change between like cases. HSE06's isotropic hyperfine couplings were a median of 22% from 9 measured ones. That missed our marks, but beat predicting no change between like cases. A 4×4 k-mesh moved r²SCAN's formation energies of seven defects by up to 0.03 eV (about 1%) in a stack on Si that is 12 Å wide, and a Si vacancy's by 0.18 eV (about 5%) in one of 11 Å. The search for forms had one round unless the method says two, and it can miss a lower one, above all in a glass. After one round, a harder search put some charge over 0.1 eV lower in r²SCAN in 18 of 70 random defects, by 0.55 eV on average (19% of those formation energies) and up to 1.3. After two, a third round did so in 8 of 50 others, by 0.47 eV on average (23% of those formation energies) and up to 1.0. A state with fewer than two unpaired electrons had our DFT code's light search for lower electronic states, and its standard one lowered none of 180 such states. In 139 defects, VASP's r²SCAN levels on the same structures differed by 0.02 eV on average (0.8% of the first layer's HSE06 gap).", "notes": ["In HSE06's charge +1 the stack's own anions have bonded to each other (O97–O242), which takes two holes. A level that makes such a bond may be the stack's own, and the search reaches it beside only some defects.", "The defect may have further levels in its own layer's wider gap, since a charge whose orbital lies in the bands of amorphous In₃GaZn₂O₈ can't be kept on it here."], "conventions": "Edges, levels and orbitals count from each functional's own valence edge of amorphous In₃GaZn₂O₈, where that layer comes nearest to the defect. A formation energy has the Fermi level there, and exchanges atoms with tetragonal In and hcp Hf. A solid element has its r²SCAN structure, a dense k-mesh, and no spin unless it's Cr, Mn, Fe, Co or Ni. A hybrid's energy for a metal is a doubtful zero, as the program often warned there of an unstable state, and its search lowered Co and Ni by 0.1 to 0.3 eV an atom. Atoms keep their numbers in the clean stack. The near atoms' places count from the defect's centre, with z across the layers. Each is at its periodic image nearest that, so a bond may cross the cell's edge. An IAO charge is an atom's charge in our DFT code's intrinsic atomic orbitals. A distortion includes any shift of whole layers against each other, which so small a cell can exaggerate.", "the_site_in_the_clean_stack_in_HSE06": {"atoms": [{"atom": "Hf178", "bonds_angstrom": ["O 2.009", "O 2.047", "O 2.063", "O 2.148", "O 2.224", "O 2.228", "O 2.534", "O 2.799"], "iao_charge": 1.48}]}, "band_edges_eV": {"HSE06": {"amorphous In₃GaZn₂O₈": {"valence": 0.0, "conduction": 2.26}, "amorphous HfO₂": {"valence": -0.44, "conduction": 5.12}}, "HISS": {"amorphous In₃GaZn₂O₈": {"valence": 0.0, "conduction": 3.19}, "amorphous HfO₂": {"valence": -0.48, "conduction": 5.88}}, "TASK": {"amorphous In₃GaZn₂O₈": {"valence": 0.0, "conduction": 2.07}, "amorphous HfO₂": {"valence": -0.61, "conduction": 4.71}}, "r²SCAN": {"amorphous In₃GaZn₂O₈": {"valence": 0.0, "conduction": 1.18}, "amorphous HfO₂": {"valence": -0.53, "conduction": 3.91}}}, "lowest held charges as the Fermi level rises through the gap of amorphous In₃GaZn₂O₈": {"HSE06": ["+1", "−1"], "HISS": ["+1", "−1"], "TASK": ["−1"], "r²SCAN": ["+1", "−1"]}, "charge_transition_levels": [{"charges": "+1/0", "eV": {"HSE06": 1.25, "HISS": 1.65, "TASK": 0.04, "r²SCAN": 0.15}, "against amorphous In₃GaZn₂O₈": {"in the gap": ["HSE06", "HISS", "TASK", "r²SCAN"]}, "in_HSE06": {"both_charges_can_be_the_lowest": false, "mass_weighted_distortion_angstrom_root_u": 11.6, "note": "The two charges differ in their bonds, so the distortion and any relaxation energy include that rebonding, which may have a barrier.", "from the edges of amorphous In₃GaZn₂O₈, eV": {"over_valence": 1.25, "under_conduction": 1.01}, "from the edges of amorphous HfO₂, eV": {"over_valence": 1.68, "under_conduction": 3.87}, "eV in a cell of twice the area": 1.16}}, {"charges": "+1/−1", "eV": {"HSE06": 0.98, "HISS": 1.43, "TASK": -0.13, "r²SCAN": 0.04}, "against amorphous In₃GaZn₂O₈": {"in the gap": ["HSE06", "HISS", "r²SCAN"], "under the valence edge": ["TASK"]}, "in_HSE06": {"both_charges_can_be_the_lowest": true, "mass_weighted_distortion_angstrom_root_u": 11.0, "note": "The two charges differ in their bonds, so the distortion and any relaxation energy include that rebonding, which may have a barrier.", "from the edges of amorphous In₃GaZn₂O₈, eV": {"over_valence": 0.98, "under_conduction": 1.29}, "from the edges of amorphous HfO₂, eV": {"over_valence": 1.41, "under_conduction": 4.14}, "eV in a cell of twice the area": 0.9}}, {"charges": "0/−1", "eV": {"HSE06": 0.71, "HISS": 1.22, "TASK": -0.29, "r²SCAN": -0.08}, "against amorphous In₃GaZn₂O₈": {"in the gap": ["HSE06", "HISS"], "under the valence edge": ["TASK", "r²SCAN"]}, "in_HSE06": {"both_charges_can_be_the_lowest": false, "mass_weighted_distortion_angstrom_root_u": 5.3, "from the edges of amorphous In₃GaZn₂O₈, eV": {"over_valence": 0.71, "under_conduction": 1.56}, "from the edges of amorphous HfO₂, eV": {"over_valence": 1.14, "under_conduction": 4.41}, "at the fixed atoms of charge 0": {"vertical_level_eV": 2.14, "relaxation_energy_eV": 1.44}, "at the fixed atoms of charge −1": {"vertical_level_eV": -0.36, "relaxation_energy_eV": 1.06}, "eV in a cell of twice the area": 0.64}}], "U = E(q+1) + E(q−1) − 2E(q), in eV, by q": {"0": {"HSE06": -0.54, "HISS": -0.43, "TASK": -0.33, "r²SCAN": -0.23}}, "charge_states": [{"charge": "+1", "formation_energy_eV": {"HSE06": 6.81, "HISS": 6.66, "r²SCAN": 7.62}, "in_HSE06": {"net_spin_moment_mu_B": 0, "atoms": [{"atom": "In261", "bonds_angstrom": {"O88": 2.032, "O137": 2.064, "O113": 2.1, "O242": 2.148, "O193": 2.358, "O117": 2.412}, "iao_charge": 1.13}, {"atom": "Zn60", "bonds_angstrom": {"O72": 1.893, "O259": 1.956, "O109": 2.009, "O213": 2.131}, "bond_angles_degrees": [76.9, 86.0, 103.9, 120.6, 130.1, 147.0], "iao_charge": 1.51, "iao_charge_in_the_clean_stack": 1.52}, {"atom": "O242", "bonds_angstrom": {"O97": 1.443, "In261": 2.148, "Hf147": 2.467, "Hf144": 2.609}, "bond_angles_degrees": [83.4, 93.4, 96.9, 103.9, 121.9, 140.5], "iao_charge": -0.46, "iao_charge_in_the_clean_stack": -0.89}], "new_bonds_angstrom": {"Zn60–O213": 2.13, "O88–In261": 2.03, "O97–O242": 1.44, "O113–In261": 2.1, "O117–In261": 2.41, "O137–In261": 2.06, "Hf144–O242": 2.61, "O193–In261": 2.36, "O242–In261": 2.15}, "broken_bonds_angstrom": {"Zn60–O242": 3.56}, "largest_move_of_a_host_atom_angstrom": {"within 5 Å": 1.16, "beyond": 0.2}, "included_correction_for_periodic_images_eV": 0.02, "near_atoms_angstrom": {"In261": [-0.5, 0.23, -0.03], "O242": [1.55, -0.36, -0.25], "O113": [-0.15, 0.73, -2.04], "O88": [-0.66, 0.92, 1.88], "O97": [2.03, 0.19, 1.0], "O193": [0.7, 2.26, -0.1], "O137": [-2.15, -0.96, 0.33], "O252": [-0.03, -1.73, 1.88], "O117": [-2.42, 1.68, 0.03], "Hf144": [1.64, 1.65, -1.91], "Hf163": [0.74, -0.11, 3.02], "Zn57": [-0.99, 3.02, -0.73], "O72": [-1.2, -2.89, -1.0], "Hf170": [-1.54, -2.84, 1.0], "Hf174": [-3.67, 0.13, -0.5], "Zn51": [-1.37, 0.38, -3.48], "Zn60": [0.41, -3.3, -1.91], "Hf147": [2.98, -1.79, -1.67], "O259": [1.5, -2.18, -3.09], "O109": [2.11, -3.64, -0.89], "O213": [-1.09, -4.09, -3.2]}}, "change of HSE06's formation energy in a cell of twice the area, eV": 0.1, "higher_forms_without_the_electronic_search": {"r²SCAN": [{"eV_higher": 0.45, "net_spin_moment_mu_B": 0, "new_bonds_angstrom": {"Zn60–O213": 2.16, "O88–In261": 2.03, "O97–O242": 1.49, "O97–In261": 2.22, "O113–In261": 2.08, "O117–In261": 2.39, "O137–In261": 2.06, "Hf172–O242": 2.22, "O193–In261": 2.28}, "broken_bonds_angstrom": {"Zn60–O242": 3.2, "O97–Hf179": 3.02}}, {"eV_higher": 0.65, "net_spin_moment_mu_B": 0, "new_bonds_angstrom": {"Zn60–O213": 2.09, "O88–In261": 2.09, "O97–O187": 1.5, "O113–In261": 2.12, "O137–In261": 2.13, "Hf172–O242": 2.2, "O193–In261": 2.44, "O242–In261": 2.2, "O252–In261": 2.39}, "broken_bonds_angstrom": {"Zn60–O242": 3.45}}]}}, {"charge": "0", "formation_energy_eV": {"HSE06": 8.06, "HISS": 8.31, "r²SCAN": 7.78}, "in_HSE06": {"net_spin_moment_mu_B": 1, "atoms": [{"atom": "In261", "bonds_angstrom": {"O242": 2.019, "O137": 2.121, "O88": 2.157, "O113": 2.171, "O97": 2.312, "O193": 2.315}, "iao_charge": 1.12}, {"atom": "O88", "bonds_angstrom": {"In261": 2.157, "Hf163": 2.247, "Hf164": 2.28}, "bond_angles_degrees": [94.0, 125.0, 141.0], "iao_charge": -0.43, "iao_charge_in_the_clean_stack": -0.76}], "new_bonds_angstrom": {"O88–In261": 2.16, "O97–In261": 2.31, "O113–In261": 2.17, "O137–In261": 2.12, "O193–In261": 2.32, "O242–In261": 2.02}, "largest_move_of_a_host_atom_angstrom": {"within 5 Å": 0.24, "beyond": 0.09}, "hirshfeld_spins": {"O88": 0.81}, "hyperfine_couplings_MHz": [{"atom": "O88", "isotope": "O-17", "isotropic": -49.9, "principal_values": [-314.6, 81.7, 83.1]}, {"atom": "In261", "isotope": "In-115", "isotropic": -126.8, "principal_values": [-131.6, -125.3, -123.5]}, {"atom": "O193", "isotope": "O-17", "isotropic": -11.7, "principal_values": [-27.6, -3.9, -3.6]}, {"atom": "O221", "isotope": "O-17", "isotropic": -4.4, "principal_values": [-17.6, 2.1, 2.2]}], "localised_orbitals": [{"eV": 1.88, "spin": "down", "filling": 0.0, "share_on_the_near_atoms": 0.87, "largest_shares": {"O88": 0.76}}], "included_correction_for_periodic_images_eV": 0.0, "near_atoms_angstrom": {"In261": [0.0, 0.0, 0.0], "O242": [1.2, -1.48, -0.68], "O137": [-1.91, -0.91, 0.22], "O88": [-0.64, 0.94, 1.83], "O113": [-0.12, 0.87, -1.99], "O97": [1.9, 0.34, 1.28], "O193": [0.69, 2.21, -0.04], "O252": [-0.09, -1.72, 2.02], "O117": [-2.5, 1.78, 0.1], "Hf144": [1.65, 1.8, -1.96], "Zn57": [-1.04, 2.88, -0.74], "Hf163": [0.86, -0.15, 3.1], "Hf170": [-1.53, -2.81, 1.0], "Hf174": [-3.5, 0.14, -0.51], "O72": [-1.26, -3.17, -0.96], "Zn60": [0.49, -3.11, -1.66], "Zn51": [-1.28, 0.41, -3.45], "Hf164": [-2.39, 2.4, 2.01]}}, "change of HSE06's formation energy in a cell of twice the area, eV": 0.01, "higher_forms_without_the_electronic_search": {"r²SCAN": [{"eV_higher": 0.08, "net_spin_moment_mu_B": 1, "new_bonds_angstrom": {"O88–In261": 2.06, "O97–In261": 2.33, "O113–In261": 2.18, "O137–In261": 2.13, "O193–In261": 2.29, "O242–In261": 2.14}}, {"eV_higher": 0.28, "net_spin_moment_mu_B": 1, "new_bonds_angstrom": {"Zn57–O113": 2.1, "Zn60–O213": 2.14, "O88–In261": 2.09, "O113–In261": 2.3, "O137–In261": 2.09, "Hf144–O242": 2.26, "O193–In261": 2.38, "O242–In261": 2.01, "O252–In261": 2.44}, "broken_bonds_angstrom": {"Zn60–O242": 2.9}}]}}, {"charge": "−1", "formation_energy_eV": {"HSE06": 8.76, "HISS": 9.52, "r²SCAN": 7.7}, "in_HSE06": {"net_spin_moment_mu_B": 0, "atoms": [{"atom": "In261", "bonds_angstrom": {"O242": 2.048, "O88": 2.082, "O137": 2.138, "O113": 2.207, "O193": 2.333, "O97": 2.342}, "iao_charge": 1.11}], "new_bonds_angstrom": {"O88–In261": 2.08, "O97–In261": 2.34, "O113–In261": 2.21, "O137–In261": 2.14, "O193–In261": 2.33, "O242–In261": 2.05}, "largest_move_of_a_host_atom_angstrom": {"within 5 Å": 0.13, "beyond": 0.05}, "included_correction_for_periodic_images_eV": 0.07, "near_atoms_angstrom": {"In261": [-0.07, 0.05, 0.05], "O242": [1.16, -1.41, -0.7], "O88": [-0.68, 0.88, 1.86], "O137": [-1.92, -1.02, 0.1], "O113": [-0.15, 0.91, -1.99], "O97": [1.89, 0.35, 1.29], "O193": [0.74, 2.24, -0.1], "O252": [-0.1, -1.77, 2.0], "O117": [-2.47, 1.71, 0.05], "Hf144": [1.65, 1.79, -1.96], "Hf163": [0.74, -0.11, 3.04], "Zn57": [-1.03, 2.86, -0.78], "Hf170": [-1.52, -2.87, 0.98], "Zn60": [0.5, -3.08, -1.62], "Hf174": [-3.49, 0.09, -0.55], "O72": [-1.23, -3.34, -0.96], "Zn51": [-1.28, 0.41, -3.45]}}, "change of HSE06's formation energy in a cell of twice the area, eV": -0.06, "higher_forms_without_the_electronic_search": {"r²SCAN": [{"eV_higher": 0.29, "net_spin_moment_mu_B": 0, "new_bonds_angstrom": {"Zn60–O213": 2.21, "O88–In261": 2.15, "O97–In261": 2.19, "O113–In261": 2.18, "O137–In261": 2.1, "Hf172–O242": 2.23, "O193–In261": 2.33, "O242–In261": 2.21}, "broken_bonds_angstrom": {"Zn60–O242": 3.07, "Hf172–O201": 3.18}}]}}], "to_add_to_HSE06's_formation_energies_eV": {"with Hf from amorphous HfO₂ that is in equilibrium with the element O": -10.39}, "agreement_of_the_functionals": {"formation_energies_of_one_sign": "3 of 3"}, "run_times": ["r²SCAN relaxation in our DFT code, 16 runs (260 atoms): 135 to 2,097 s each on 16 vCPUs (AMD EPYC, AMD EPYC 9755, Intel Xeon).", "search of the defect's forms with the learned potential PET-MAD, 2 runs (260 atoms): 166 to 224 s each on 16 vCPUs (AMD EPYC).", "r²SCAN single point with a search for lower states in our DFT code, 2 runs (260 atoms): 167 to 209 s each on 32 vCPUs (AMD EPYC).", "r²SCAN rough single points on the proposed forms in our DFT code, 3 runs (260 atoms): 89 to 287 s each on 16 vCPUs (AMD EPYC, Intel Xeon, Intel Xeon 6975P-C).", "relaxations with a learned potential, and not DFT, 5 runs (260 atoms): 8 to 14 s each on one shared H100.", "r²SCAN relaxation in our DFT code, 6 runs (260 atoms): 15 to 24 s each on one H100.", "r²SCAN single point with a search for lower states in our DFT code, 2 runs (260 atoms): 21 s each on one H100.", "HSE06 relaxation in our DFT code (260 atoms): 35 s on one H200.", "HSE06 single point with a search for lower states in our DFT code (260 atoms): 1,199 s on 32 vCPUs (AMD EPYC).", "HSE06 relaxation in our DFT code, 3 runs (260 atoms): 436 to 1,418 s each on 32 vCPUs (AMD EPYC, AMD EPYC 9755).", "HSE06 single point with a search for lower states in our DFT code, 5 runs (260 atoms): 63 to 195 s each on one H100.", "HISS single point with a search for lower states in our DFT code, 3 runs (260 atoms): 82 to 98 s each on one H100.", "HISS single point with a search for lower states in our DFT code (260 atoms): 1,479 s on 32 vCPUs (AMD EPYC).", "TASK single point with a search for lower states in our DFT code, 3 runs (260 atoms): 19 to 20 s each on one H100.", "TASK single point with a search for lower states in our DFT code (260 atoms): 177 s on 32 vCPUs (AMD EPYC).", "HSE06 relaxation in our DFT code, 4 runs (520 atoms): 41 to 141 s each on one H100."]}